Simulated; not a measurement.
{"formula": "Na2LiRhH6", "space_group": "P-3m1", "property": "electric field gradients and quadrupole couplings", "method": {"name": "r²SCAN", "program": "dft", "known_error": "In our tests on 74 crystals, 83 quadrupole couplings of various elements lay typically 10% from the measured ones, and within 25% four times in five, though small ones can be far off."}, "notes": ["The gradients are for atoms at rest. Vzz is the tensor's principal value of largest size. A coupling is the size of eQVzz/h, for the isotope's tabulated quadrupole moment Q (Stone, IAEA, INDC(NDS)-0833, 2021).", "Our tests had no ²H.", "The remaining notes are on the crystal's structure and ground state.", "The gap in r²SCAN is typically 20 to 30% too narrow, by our tests."], "structure": {"cell": {"a": 5.183, "c": 4.957}, "sites": [["Na", "2d", "1/3", "2/3", 0.354], ["Li", "1a", 0, 0, 0], ["Rh", "1b", 0, 0, 0.5], ["H", "6i", 0.1488, 0.8512, 0.6987]], "relaxed_in": "r²SCAN", "starting_structure": "a calculated one, made by putting other elements into a structure from the Materials Project or the Crystallography Open Database and relaxing it with the learned potential PET-OMat"}, "values": {"sites": {"Na": {"Vzz_1e21_V_per_m2": 1.35, "asymmetry": 0.0, "Vzz_axis": "along c", "isotope": "23Na", "quadrupole_coupling_size_MHz": 3.4, "highest_NQR_line_MHz": 1.7}, "Li": {"Vzz_1e21_V_per_m2": -0.31, "asymmetry": 0.0, "isotope": "7Li", "quadrupole_coupling_size_MHz": 0.301, "highest_NQR_line_MHz": 0.151}, "Rh": {"Vzz_1e21_V_per_m2": 2.06, "asymmetry": 0.0}, "H": {"Vzz_1e21_V_per_m2": 0.98, "asymmetry": 0.21, "isotope": "2H", "quadrupole_coupling_size_MHz": 0.068, "highest_NQR_line_MHz": 0.054}}}, "ground_state": {"method": "r²SCAN", "program": "dft", "energy_above_hull_meV_per_atom": 0, "magnetic_order": "none"}, "run_times": {"this_property": ["r²SCAN single point with electric field gradients (10 atoms, 392 k-points): 11 s on 4 vCPUs (Intel Xeon)."]}}